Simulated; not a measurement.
{"formula": "As2Se3", "space_group": "C2/m", "property": "point defect", "of": {"defect": "F on Se's site", "site": ["Se", "4i", 0.2728, 0, 0.3346]}, "method": {"name": "r²SCAN+rVV10 supercell at one k-point, searched from several starting structures in PBEsol, corrected for its size, and set against HSE06's band edges, with the energies of the states that are stable or nearly so from a larger supercell of 100 atoms", "program": "VASP 6.6.1, with our DFT code for the band edges and the permittivity, and pydefect 0.10.1 for the correction", "known_error": "Twenty donors' levels were 0.15 eV from measured ones on average, but the seven deeper than 0.1 eV were 0.4 off and the worst 1.4; formation energies were 0.5 eV off for Schottky and Frenkel pairs, nearly all in halides, and a like calculation of neutral oxygen vacancies was 0.8 eV off; those tests had no larger supercell."}, "notes": ["F₂ is taken as no richer than at 1000 K and 1 bar, and all else is at 0 K.", "Only the nearest neighbours are listed, so longer bonds may be left out. An element's sites are numbered in the order in which the structure lists them.", "The remaining notes are on the crystal's structure and ground state.", "The measured crystal that matches it was made under high pressure, and may be only metastable at normal pressure.", "A real form can lie above another if it is made at high pressure or temperature. DFT can also misrank two forms, as r²SCAN puts rutile above anatase, and hcp Co above bcc."], "caution": "The crystal's structure or ground state is in some doubt; see the notes after the results.", "values": {"host_band_gap_eV": 1.06, "stable_charges": [1, -1], "transition_levels": [{"charges": "+1/-1", "above_valence_band_eV": 0.63, "below_conduction_band_eV": 0.43}], "formation_energy_with_fermi_level_at_valence_band_top_eV": {"+1": 0.2, "0": 1.2, "-1": 1.46}, "formation_energy_with_fermi_level_in_mid_gap_eV": 0.73, "growth_for_these_energies": {"favours_the_defect": "most", "chemical_potentials_from_elements_at_0_K_eV": {"F": -3.05, "Se": -0.18}, "in_equilibrium_with": ["solid As₄Se₄ from the Materials Project", "solid AsF₃ from the Materials Project"]}, "capture_of_a_carrier": {"charge_before": 0, "captures": "electron", "zero_phonon_line_eV": 0.8, "relaxation_energy_eV": 0.43, "mean_phonon_energy_meV": 14, "huang_rhys_factor": 30.8, "classical_barrier_to_nonradiative_capture_eV": 0.08, "emission_peak_if_radiative_eV": 0.36, "emission_width_at_300_K_eV": 0.36}}, "structure": {"cell": {"a": 13.679, "b": 3.734, "c": 9.503, "beta": 94.74}, "sites": [["As", "4i", 0.1154, 0, 0.4328], ["As", "4i", 0.2955, 0, 0.8623], ["Se", "4i", 0.1309, 0, 0.9661], ["Se", "4i", 0.2728, 0, 0.3346], ["Se", "4i", 0.4665, 0, 0.7111]], "relaxed_in": "r²SCAN+rVV10", "starting_structure": "a measured one from the Crystallography Open Database"}, "ground_state": {"method": "r²SCAN+rVV10", "program": "our DFT code", "energy_above_hull_meV_per_atom": 14, "magnetic_order": "none"}, "notes_on_the_results": {"notes": ["Charges from +1 to −1 were calculated, in a supercell of 50 atoms whose images lie 9.5 Å apart. There, at one mean-value k-point, away from Γ, VASP relaxed 27 defect structures with PBEsol, and then, with r²SCAN+rVV10, the best at each charge that the defect held. A relaxation stops, often at its first step in the second functional, once it is predicted to gain under 4 meV more in the first or 8 meV in the second, and that gain is counted. One that runs out of steps may have up to 50 meV left. The size correction (after Kumagai and Oba) uses a static permittivity of 13 to 99 by axis. Each of three sites of Se had its own search through the charges. The numbers here are for the site Se2, on which the defect costs least in r²SCAN+rVV10, to within 0.05 eV, at a charge of −1.", "Aligned by the mean electrostatic potential, HSE06's valence-band top lies 0.13 eV below r²SCAN+rVV10's, and its conduction-band bottom 0.18 eV above r²SCAN+rVV10's, whose gap is 0.75 eV with the supercell's settings. Unless it is said below, a deep level stays put while those edges move, so its depth changes by that edge's shift.", "With r²SCAN+rVV10, VASP also relaxed the states that are stable or nearly so in a larger supercell, of 100 atoms whose images lie 13.7 Å apart, and corrected them likewise. That changed their energies by +0.05 eV at +1, −0.02 eV at 0 and −0.10 eV at −1. The results include those changes, while the structures, the relaxation that follows a capture and any other state's energy are the first cell's. Counting from the valence-band top, the first cell alone gave (+1/−1) at 0.70 eV.", "The level (+1/−1) takes more than one electron at once (negative U), and there the charge 0 lies 0.37 eV higher.", "At a charge of +1, it has 1 As at 1.81 Å, where Se had 3 As at 2.42 to 2.75 Å, and lies 0.9 Å off the site. At a charge of −1, it has 2 As at 1.90 to 2.70 Å, where Se had 3 As at 2.42 to 2.75 Å, and lies 0.7 Å off the site.", "At a charge of 0 the defect can capture an electron from the conduction-band bottom, which frees 0.80 eV. The atoms then move, by 5.6 amu^½ Å in mass-weighted distance, and give 0.43 eV to phonons, so the emission peaks at 0.36 eV. Of that relaxation, 0.07 eV is the correction for the cell's size, mostly for the ions' polarisation beyond it. The motion and its forces are only those within the cell. By the forces that set off that motion, the phonons' mean energy is 14 meV, and so the Huang–Rhys factor is 31. That makes the band 0.18 eV wide at half its height in the cold, and 0.36 eV at 300 K. The two states' parabolas cross 0.08 eV up, which is the classical barrier to capture without light. Any error in HSE06's gap passes into these energies. This capture is at the level (0/−1), 0.26 eV above the valence-band top and 0.80 eV below the conduction-band bottom. That isn't among the levels above, since the state at a charge of 0 misses being stable by 0.37 eV where it comes nearest. In that state, with one unpaired electron and 58% of the atoms' spin on one As and one Se, it has 2 As at 1.90 to 2.63 Å, where Se had 3 As at 2.42 to 2.75 Å, and lies 0.7 Å off the site, and one As atom has moved 0.7 Å away from the defect's site. Stiff modes rule the phonons' mean energy, so the Huang–Rhys factor is a lower bound. In our tests in GaN, this method's emission peaks were 0.15 to 0.9 eV too low.", "The levels on the other sites are only for information, and are from r²SCAN+rVV10's energies in the first supercell, counted from HSE06's valence-band top. On Se3 it costs 0.10 eV more in mid-gap, and has (+1/−1) at 0.75 eV. On Se1 it costs 0.05 eV more in mid-gap, and has (+1/−1) at 0.72 eV.", "The remaining notes are on the crystal's structure and ground state.", "The crystal lies 14 meV per atom above another structure of this formula, a measured one (COD 9011471) in space group P2_1/c, whose strongest bonds, judged by their lengths, form layers.", "At its size, the gap in r²SCAN+rVV10 is typically 20 to 40% too narrow, by our tests, and can be under half the real one."]}, "run_times": {"this_property": ["Our DFT code, r²SCAN single point, 2 runs (10 atoms): 6 s (40 k-points) and 14 s (160 k-points) on 4 vCPUs (AMD EPYC).", "Our DFT code, r²SCAN single point with band energies, 2 runs (10 atoms, 108 k-points): 7 s (bands at 67 k-points) and 11 s (bands at 157 k-points) on 16 vCPUs (AMD EPYC).", "Our DFT code, r²SCAN single point with band energies, 5 runs (10 atoms): from 9 s (108 k-points, bands at 10 k-points) to 18 s (108 k-points, bands at 55 k-points) on 4 vCPUs (AMD EPYC), summing to 65 s.", "Our DFT code, HSE06 single point with band energies (10 atoms, 81 k-points, bands at 13 k-points): 4.7 min on 16 vCPUs (AMD EPYC).", "Our DFT code, r²SCAN DFPT Γ-point phonons, permittivity and Born charges with their ground state (10 atoms, 108 k-points, 450-point k-mesh for the density and further k-points of its own for the field's response): 3.0 min on 16 vCPUs (AMD EPYC).", "pydefect, finite-size charge corrections, 28 runs: 2 to 4 s each on 4 vCPUs, summing to 75 s.", "Its runs, timed or not, include those on the perfect crystal, and any on an element, but not those behind its hull of competing phases."]}}